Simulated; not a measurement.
{"formula": "MgV6O15", "space_group": "P1", "property": "Bader charges", "method": {"name": "r²SCAN+U (U = 1 eV on V), with Bader's analysis of the density", "program": "our DFT code", "known_error": "In our tests on over 100 crystals, our DFT code's and VASP's mean charges of an element differed by 0.01 e in the median, and by about 0.3 e at most, in perchlorates, where our DFT code's match a calculation with all the electrons."}, "notes": ["Sites are numbered by element in the order of the structure's list, and are given only where an element's atoms differ by 0.05 e or more.", "A Bader charge is not an oxidation state: in a salt it's usually smaller, and in an alloy it also counts how the atoms share the space.", "Our own script averages the atoms' charges, and gives any maximum of the density on a bond between two like atoms of a non-metal or metalloid to those atoms.", "Electrons between the atoms, as in an electride, count as an atom's unless the density has a maximum there.", "The remaining notes are on the crystal's structure and ground state.", "r²SCAN+U can choose the wrong magnetic order, or give one to a crystal that really has none.", "A U can give moments to a compound with one d electron that really has none, as it does the metal SrVO₃, and VO₂, whose ions really pair."], "caution": "The crystal's structure or ground state is in some doubt; see the notes after the results.", "values": {"mean_charges_e": {"Mg": 1.79, "V": 2.29, "O": -1.03}, "charges_of_unlike_sites_e": {"V1": 2.34, "V2": 2.28, "V3": 2.32, "V4": 2.3, "V5": 2.2, "V6": 2.27, "O1": -0.96, "O2": -1.0, "O3": -1.18, "O4": -1.06, "O5": -1.15, "O6": -1.11, "O7": -1.0, "O8": -0.92, "O9": -0.69, "O10": -1.11, "O11": -1.16, "O12": -1.12, "O13": -1.11, "O14": -1.17, "O15": -0.77}, "mean_basin_volumes_Å3": {"Mg": 5.7, "V": 6.8, "O": 13.9}}, "structure": {"cell": {"a": 3.593, "b": 7.676, "c": 10.409, "alpha": 65.42, "beta": 81.76, "gamma": 79.77}, "sites": [["Mg", "1a", 0.2411, 0.1025, -0.121], ["V", "1a", 0.2104, 0.6415, 0.161], ["V", "1a", 0.4171, 0.1759, 0.1704], ["V", "1a", 0.3452, 0.5675, 0.8591], ["V", "1a", 0.752, 0.3246, 0.3803], ["V", "1a", 0.8153, 0.9088, 0.6953], ["V", "1a", 0.9466, 0.8767, 0.4002], ["O", "1a", 0.0899, 0.753, 0.2732], ["O", "1a", 0.2139, 0.8169, 1.0018], ["O", "1a", 0.2733, 0.3375, 0.3203], ["O", "1a", 0.3419, 0.4456, 0.043], ["O", "1a", 0.3373, 0.8289, 0.7036], ["O", "1a", 0.4419, 0.9444, 0.3505], ["O", "1a", 0.5045, 0.0945, 0.0452], ["O", "1a", 0.3861, 0.3941, 0.8059], ["O", "1a", 0.665, 0.4171, 0.4917], ["O", "1a", 0.7288, 0.5601, 0.194], ["O", "1a", 0.7617, 0.0618, 0.7768], ["O", "1a", 0.8215, 0.0668, 0.4948], ["O", "1a", 0.8329, 0.6487, 0.8464], ["O", "1a", 0.8966, 0.1765, 0.2146], ["O", "1a", 0.9492, 0.7038, 0.5519]], "relaxed_in": "r²SCAN+U (U = 1 eV on V)", "starting_structure": "a calculated one from the Materials Project"}, "ground_state": {"method": "r²SCAN+U", "program": "our DFT code", "energy_above_hull_meV_per_atom": 49, "magnetic_order": "ferrimagnetic", "kind_of_order_is_decided_in_this_method": false}, "notes_on_the_results": {"notes": ["The remaining notes are on the crystal's structure and ground state.", "The crystal's relaxation moved far from the starting structure.", "The magnetic order is undecided, since a last start reached a state below the one that is given, and no other orders were tried there.", "Against the structure on which the magnetic orders were first compared, the lowest one's relaxation strains the crystal by up to 3.5% and shifts atoms by up to 0.48 Å.", "Relaxed from the crystal's structure, a start with parallel spins ends as low or lower, so the magnetic order is in doubt.", "Relaxed from the opposed order's symmetrised structure and larger moments, the crystal reaches a state with parallel spins that lies 5.5 meV per magnetic atom below the state that is given.", "The ground state's Fermi level lies about 1.0 eV above a gap of about 0.9 eV, with 2 electrons between them for every 22 atoms.", "The crystal comes out as a metal with its U, which suits insulators: a U favours moments, and an order of charges or orbitals that would open a gap can be missed."]}, "run_times": {"this_property": ["Our DFT code, r²SCAN+U single point with Bader charges (22 atoms, 384 k-points, spin-polarised): 3.7 min on 16 vCPUs (AMD EPYC)."]}}